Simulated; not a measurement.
{"formula": "Ti6Fe5Ir", "space_group": "Immm", "property": "magnetocrystalline anisotropy and orbital moments", "method": {"name": "r²SCAN with spin–orbit coupling, in the projected form, by second variation, summed by tetrahedra, without the spins' canting", "program": "dft", "known_error": "On 20 ferromagnetic metals in our tests, given their measured structures and orders, it had the measured easy direction for 16 and the anisotropy constant within a factor of two for 10, but another order can reverse its sign. r²SCAN has no unique form for spins that can tilt. On 60 random magnets with small cells, in the DFT code but with smearing, older PAW data and coarser k-meshes, the spin–orbit part in its multicollinear form, which we trust less, differed from the projected form's by a median of 21%, and had the other sign for 6."}, "notes": ["With so heavy an element, second variation can be a third off a self-consistent result.", "The anisotropy is for 0 K, and includes the dipolar energy. We haven't tested the orbital moments against measurements.", "An element's sites are numbered as they come in the structure.", "The remaining notes are on the crystal's structure and ground state.", "r²SCAN puts the magnetic metals Cr, Fe and Co too low in energy beside many of their compounds, so one that has been made can seem unstable, most of all where that element is among its competing phases.", "r²SCAN can give a metal moments that are too large, or that the real one lacks, and can choose the wrong order."], "values": {"anisotropy_constant_MJ_per_m3": 0.4, "anisotropy_energy_meV_per_magnetic_atom": 0.081, "easy_axis": "c", "hard_axis": "a", "direction_is_clear_of_the_k_point_error": true, "spin_magnetisation_T": 0.1, "orbital_moments_μB": {"spins along c": {"Ti1": -0.032, "Ti2": -0.017, "Fe1": 0.023, "Fe2": 0.027, "Fe3": 0.026, "Ir": 0.025}, "spins along b": {"Ti1": -0.023, "Ti2": -0.021, "Fe1": 0.023, "Fe2": 0.026, "Fe3": 0.025, "Ir": 0.028}}}, "structure": {"cell": {"a": 4.242, "b": 5.993, "c": 12.699}, "sites": [["Ti", "4g", 0, 0.2417, 0], ["Ti", "8l", 0, 0.2541, 0.33], ["Fe", "2b", 0, 0.5, 0.5], ["Fe", "4i", 0, 0, 0.1667], ["Fe", "4j", 0.5, 0, 0.3341], ["Ir", "2c", 0.5, 0.5, 0]], "relaxed_in": "r²SCAN", "starting_structure": "a guess, made by putting other elements into another crystal's structure, and relaxing or resizing it with learned potentials"}, "ground_state": {"method": "r²SCAN", "program": "dft", "energy_above_hull_meV_per_atom": 3, "magnetic_order": "ferrimagnetic"}, "notes_on_the_results": {"notes": ["Spin–orbit coupling is added to the collinear state by second variation. In r²SCAN the spin moments within atomic spheres are Ti1 −0.58, Ti2 −0.63, Fe1 1.46, Fe2 1.34, Fe3 1.48, Ir 0.11 μB. The magnetic atoms are taken to be those of Fe1, Fe2 and Fe3.", "The easiest direction is c. Spins along b cost 0.081 meV per magnetic atom more, and along a, the hardest, 0.114. The barrier between the first two is K = 0.40 MJ/m³, to within about 0.05 from the k-points and how they are summed.", "In meV per magnetic atom, the energy along b less that along c is made of +0.089 from spin–orbit coupling in second variation with smearing, −0.008 from removing the smearing and +0.000 from the dipolar fields between the atoms (without a sample's shape). Half the change in each element's spin–orbit energy is Ti −0.005, Fe +0.017, Ir +0.086. That splits what two elements cause together equally between them, and would add up to the first part if second order were exact.", "Orbital moments are means over a site's atoms, projected on orthogonalised (Löwdin) atomic orbitals, in second variation, and positive where parallel to the atom's spin.", "The anisotropy field 2|K|/M would be 10.5 T and the hardness 7.37, but no field, magnetic hardness or energy product is given as a value where μ₀M is under 0.2 T.", "The dipolar part is summed over the spin density of the run without spin–orbit coupling. It leaves out each atom's field on itself, taking an atom to be all the points that lie nearest to it.", "In its projected form, r²SCAN sees the spin density only along the direction that is being tested, so a tilt of the spins away from that direction has no exchange field. Symmetry lets the spins cant when they lie along some of these directions. The projected form leaves out the energy of that canting, which can exceed the whole anisotropy, and reverse its sign.", "The finest k-mesh has 6,561 points. The directions' energies are summed on it by tetrahedra, which have no smearing but converge more slowly with the k-mesh. The density, the spin and orbital moments and the elements' shares have a Gaussian smearing of 0.1 eV. The PAW data and the cutoff, of 627 eV, are the defaults of the DFT code."]}, "run_times": {"this_property": ["r²SCAN single point (12 atoms, 243 k-points, spin-polarised): 36 s on 8 vCPUs (Intel Xeon).", "NumPy and SciPy, dipolar sum over the spin density: 7 s on 8 vCPUs (Intel Xeon).", "r²SCAN single point with force-theorem magnetic anisotropy, continued from the converged state, 2 runs (12 atoms, 243 k-points, spin-polarised): 4.5 min (1,944-point k-mesh for the non-self-consistent bands) and 11 min (6,561-point k-mesh for the non-self-consistent bands) on 8 vCPUs (Intel Xeon).", "Together these used 2.2 vCPU-hours."]}}